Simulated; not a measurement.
{"formula": "Mn3O4", "space_group": "I4_1/amd", "property": "how the gap and the moments change with volume and pressure", "method": {"name": "a calculation under pressure, starting from the crystal as relaxed in PBE", "program": "our DFT code", "run_in": "PBE", "as_run": ["Our DFT code calculated the response to pressure, in PBE."], "in_general": "The crystal is held at 2% less and more volume, or 1% if its gap is narrow, with its shape and atoms relaxed, in the ground state's own method and magnetic order. The gap is that method's own, and not a hybrid's. No slope counts where the two sides differ widely, as when another band edge or spin state takes over. Our DFT code or VASP gives each cell's forces, stress, moments and levels. Our DFT code relaxes the atoms, and our own scripts do so for VASP, whose stress they correct for its cutoff. They also choose the cells and take differences."}, "notes": ["Our DFT code calculated the response to pressure, in PBE."], "structure": {"origin_choice": 2, "cell": {"a": 5.754, "c": 9.57}, "sites": [["Mn", "4a", 0, 0.75, 0.125], ["Mn", "8d", 0, 0, 0.5], ["O", "16h", 0, 0.026, 0.2546]], "relaxed_in": "PBE", "starting_structure": "a measured one from the Crystallography Open Database"}, "values": {"gap's_slope_with_the_logarithm_of_the_volume_in_eV": 3.37, "gap's_slope_with_pressure_in_meV_per_GPa": -30.2, "least_direct_gap's_slope_with_the_logarithm_of_the_volume_in_eV": 3.42, "growth_of_the_moments_for_1%_more_volume_in_%": 0.27, "bulk_modulus_under_hydrostatic_pressure_in_GPa": 111}, "notes_on_the_results": {"notes": ["Under pressure: with 2% less and more volume (steps of 0.02 in ln V), and the shape and atoms relaxed, in the same magnetic order, the pressure changes by +2.38 and −2.08 GPa, which is a bulk modulus of 111 GPa. Each 1% of volume changes a by 0.16% and c by 0.67%.", "The PBE gap changes by −69 meV when squeezed and by +66 meV when stretched, so dE/d ln V is 3.37 eV and dE/dP is −30.2 meV per GPa.", "The least direct gap changes by −70 meV when squeezed and by +67 meV when stretched, so its dE/d ln V is 3.42 eV and its dE/dP is −30.7 meV per GPa.", "The integral of the spin density's size, which is 1.73 μB per atom, changes by −0.57% when squeezed and by +0.50% when stretched, so d ln m/d ln V is 0.27."]}, "run_times": {"this_calculation": ["Our DFT code, PBE relaxation in a fixed cell, 6 runs (14 atoms, 245 k-points, spin-polarised): from 28 s (2 steps) to 1.9 min (6 steps) on 16 vCPUs, summing to 6.3 min.", "Our DFT code, PBE single point with band energies, 3 runs (14 atoms, 245 k-points, bands at 78 k-points, spin-polarised): 22 to 39 s each on 16 vCPUs, summing to 98 s.", "Together these used 2.1 vCPU-hours."]}}